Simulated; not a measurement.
{"film": "amorphous In₂O₃", "defect": "one added H", "method": "Plane-wave PAW DFT in VASP 6.6.1, with the potentials In_d, Ga_d_GW, Zn, O and H, at 450 eV, in a periodic amorphous cell of about 72 metal atoms, made self-consistent at the one k-point (¼, ¼, ¼). Each run begins with a rough one in PBEsol, which in a charged cell gives a BRMIX warning, as it starts from neutral atoms. Every run is a single point at a structure that r²SCAN relaxed in our DFT code, in a cell that a learned potential had quenched. A defect's structure is a minimum from a search about one site. It needn't be the lowest there, nor its charge the stable one. The cell has one defect for about 100 O, and a uniform background cancels any charge. Its O are matched to the perfect film's by the least movement, which also names any vacant site, and a distance from the defect is from the nearest of that site and its H. The O K edge is the absorption of X-rays by one O's 1s electron, in the dipole approximation, as the mean of three polarisations. The cell is made self-consistent, without spin, with a whole 1s electron or half of one taken from that O and from the cell, in the meta-GGA r²SCAN or LAK. With that density held, the empty levels are found at four special k-points. A line's energy is its level, plus the cost in total energy of the whole hole in the same functional, plus one constant for each method, which puts crystalline ZnO's highest peak at 537.6 eV, the median of seven published spectra, which span 1.1 eV. Lines are Gaussians, 1 eV wide at half height, and there are no vibrations or excitations of a second electron. Everything is for 528 to 548 eV. The edge is where the cross-section first reaches 0.25 Mb, the mean energy is weighted by it, and a peak is a maximum that stands out by 3% of the highest. An initial-state shift is the depth of r²SCAN's 1s level with no hole, less the mean in the perfect cell. For that, the levels of the half of the atoms that lie furthest from the defect are aligned with the perfect cell's. The O is the hydroxyl's, or at a vacancy the one within 4 Å whose level the vacancy changes most, up or down. It's compared with the O at the same site of the perfect film. A film's spectrum would be the mean over all its O. The initial-state shifts aren't corrected for the charged defect's periodic images or background. In, Ga and Zn count as bonded to O within 2.65, 2.35 and 2.5 Å, and to H within 2.45, 2.2 and 2.25, and H to O within 1.3.", "film's_making": "The film is modelled by 7 cubic, periodic and stoichiometric cells of 180 atoms, with no surface and no hydrogen of their own. A learned potential cooled each from a melt, at 30 K/ps from 1,900 to 700 K, at no pressure. Most compositions were cooled more slowly, but those like this one then tend to crystallise. 5 more of this film's cells were dropped for beginning to crystallise. r²SCAN relaxed the cells to zero pressure, though a cube keeps a shear stress of about 1 GPa, and aged them: it put a vacancy (neutral, and +2) or a proton at each O, or a hydride beside each metal atom, relaxed, undid that and relaxed again, and kept any form that was over 0.04 eV lower with no O–O or metal–metal bond. A wider search can still find lower ones. A sputtered or ALD film isn't made so, and its structure may differ.", "known_errors": "At three sites in r²SCAN with a whole hole, a 3×3×3 mesh in place of the four k-points changed the cross-section by 1% on average, and moved the edge and peaks by at most 0.1 eV, though a faint peak can come or go. No larger cell was tried, and no second code has repeated a spectrum.", "lab_check": "Six measured peaks of crystalline β-Ga₂O₃, In₂O₃ and Mg(OH)₂ were compared with our nearest ones. On the scale that we had fixed beforehand, from the highest peaks of ZnO and MgO, r²SCAN's with a whole hole were 1.0 eV off on average, or 30% of the peaks' spacing, which misses our bar of 15%. That matched different peaks of MgO, so after seeing the spectra we set the scale here on ZnO alone. On it the miss is 0.5 eV (15%) with a whole hole in either functional, which is no fresh test. Half a hole does as well on the oxides, but gives no separate first peak in the hydroxide. The heights weren't checked, and we found no measured spectrum of a film like these or of a defect.", "series": "O K edges: added H atoms in amorphous In₂O₃", "cell": {"name": "cell 7, site 91", "atoms_with_no_defect": "In72 O108", "side_Å": 13.59, "film's_density_g/cm³": 6.77}, "charge": "+1", "hydrogen_is": "a hydroxyl", "atoms_within_4_Å_of_the_defect_or_described_below,_by_their_numbers_in_this_cell,_xyz_in_Å": "H 180: 0.00 0.00 0.00; O 110: 0.34 0.30 0.92; O 77: -0.55 -0.32 -1.38; In 53: 1.92 1.68 0.55; In 52: -1.14 1.92 1.54; In 41: 1.66 -1.53 1.57; In 4: 0.09 -2.28 -1.77; O 125: 1.50 -2.48 -0.24; In 9: -2.72 0.03 -1.10; O 74: 1.54 2.17 -1.51; O 102: -2.49 1.80 -0.02; In 2: -0.29 1.25 -2.89; O 178: -0.30 -1.99 2.44; O 156: 3.14 -0.21 0.46; O 127: 0.44 3.16 0.75; O 105: -1.94 0.47 2.89; O 91: -3.32 -1.26 0.45; In 58: -0.04 -0.25 3.69; In 37: -2.40 -1.61 2.32; In 20: 3.19 -1.57 -1.20; O 123: 0.77 1.67 3.39; O 151: -2.32 0.62 -3.16", "O": "atom 110", "is": "a hydroxyl's O", "neighbours_(and_how_many_O_each_metal_has)": "In at 2.14 Å (5 O), In at 2.28 Å (5 O), In at 2.34 Å (6 O); H at 1.027 Å", "from_the_defect_Å": 1.03, "in_the_perfect_film": "In at 2.10 Å (5 O), In at 2.20 Å (5 O), In at 2.22 Å (6 O), In at 2.23 Å (6 O)", "moved_from_there_Å": 0.49, "initial-state_shift_in_r²SCAN_eV": 0.63, "of_which_the_change_from_the_perfect_film_eV": 0.99, "absorption_in_the_perfect_film": {"cross-section_in_Mb_at_every_0.5_eV_from_528_eV": {"r²SCAN, whole hole": "0.00 0.00 0.00 0.00 0.02 0.05 0.12 0.27 0.50 0.70 0.87 0.86 0.65 0.56 0.67 0.79 0.87 0.93 1.00 0.94 0.74 0.57 0.46 0.43 0.43 0.46 0.48 0.41 0.34 0.34 0.36 0.37 0.35 0.33 0.34 0.35 0.36 0.38 0.38 0.39 0.40", "r²SCAN, half a hole": "0.00 0.00 0.00 0.02 0.05 0.09 0.18 0.32 0.48 0.67 0.83 0.79 0.68 0.66 0.74 0.85 0.94 1.08 1.24 1.19 0.97 0.76 0.64 0.59 0.60 0.63 0.58 0.47 0.42 0.43 0.43 0.42 0.40 0.39 0.40 0.41 0.42 0.42 0.44 0.47 0.45", "LAK, whole hole": "0.00 0.00 0.00 0.00 0.02 0.05 0.12 0.27 0.47 0.67 0.83 0.82 0.66 0.59 0.68 0.80 0.86 0.91 0.95 0.87 0.70 0.55 0.44 0.41 0.42 0.45 0.46 0.40 0.33 0.35 0.38 0.37 0.34 0.33 0.34 0.35 0.36 0.36 0.37 0.38 0.39"}, "peaks_in_eV_(and_Mb)": {"r²SCAN, whole hole": "533.2 (0.90), 537.1 (1.00), 540.9 (0.48), 543.4 (0.37)", "r²SCAN, half a hole": "533.1 (0.84), 537.1 (1.25), 540.5 (0.63)", "LAK, whole hole": "533.2 (0.85), 537.0 (0.95), 540.8 (0.47), 543.1 (0.38)"}, "edge_eV": {"r²SCAN, whole hole": 531.45, "r²SCAN, half a hole": 531.25, "LAK, whole hole": 531.46}, "mean_energy_eV": {"r²SCAN, whole hole": 538.35, "r²SCAN, half a hole": 538.52, "LAK, whole hole": 538.35}}, "absorption_with_the_defect": {"cross-section_in_Mb_at_every_0.5_eV_from_528_eV": {"r²SCAN, whole hole": "0.00 0.00 0.00 0.00 0.00 0.00 0.00 0.01 0.04 0.10 0.22 0.39 0.58 0.74 0.71 0.53 0.50 0.61 0.76 0.94 1.06 1.16 1.33 1.49 1.41 1.09 0.76 0.57 0.46 0.35 0.29 0.27 0.28 0.28 0.27 0.28 0.30 0.32 0.32 0.31 0.34", "r²SCAN, half a hole": "0.00 0.00 0.00 0.00 0.00 0.00 0.01 0.03 0.08 0.15 0.25 0.38 0.53 0.67 0.66 0.54 0.51 0.59 0.75 0.90 0.95 0.95 0.98 1.05 1.13 1.20 1.36 1.50 1.21 0.70 0.46 0.41 0.39 0.36 0.35 0.38 0.39 0.39 0.36 0.37 0.40", "LAK, whole hole": "0.00 0.00 0.00 0.00 0.00 0.00 0.00 0.01 0.03 0.09 0.19 0.34 0.52 0.70 0.74 0.60 0.53 0.61 0.73 0.89 1.04 1.17 1.36 1.52 1.38 1.04 0.71 0.54 0.45 0.36 0.29 0.26 0.28 0.29 0.28 0.27 0.29 0.31 0.32 0.31 0.32"}, "peaks_in_eV_(and_Mb)": {"r²SCAN, whole hole": "534.7 (0.76), 539.6 (1.50)", "r²SCAN, half a hole": "534.7 (0.69), 541.5 (1.50)", "LAK, whole hole": "534.8 (0.75), 539.5 (1.52)"}, "edge_eV": {"r²SCAN, whole hole": 533.09, "r²SCAN, half a hole": 532.98, "LAK, whole hole": 533.22}, "mean_energy_eV": {"r²SCAN, whole hole": 539.33, "r²SCAN, half a hole": 539.89, "LAK, whole hole": 539.36}}, "change_from_the_perfect_film_eV": {"edge": {"r²SCAN, whole hole": 1.64, "r²SCAN, half a hole": 1.73, "LAK, whole hole": 1.76}, "mean energy": {"r²SCAN, whole hole": 0.99, "r²SCAN, half a hole": 1.37, "LAK, whole hole": 1.01}}, "run_times": ["r²SCAN ground state, with core levels and field gradients, in VASP, 2 runs (180 to 181 atoms): 405 to 506 s each on 16 vCPUs (AMD EPYC, Intel Xeon).", "r²SCAN single point with a core hole, and its absorption at that density, in VASP, 2 runs (180 to 181 atoms): 2,598 to 2,748 s each on 16 vCPUs (AMD EPYC).", "r²SCAN single point with half a core hole, and its absorption at that density, in VASP, 2 runs (180 to 181 atoms): 1,506 to 2,696 s each on 16 vCPUs (AMD EPYC, Intel Xeon).", "LAK single point with a core hole, and its absorption at that density, in VASP, 2 runs (180 to 181 atoms): 2,415 to 2,502 s each on 16 vCPUs (Intel Xeon).", "LAK ground state, with core levels and field gradients, in VASP, 2 runs (180 to 181 atoms): 981 to 1,527 s each on 16 vCPUs (AMD EPYC)."]}